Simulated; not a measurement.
{"formula": "TiMnRuRh", "space_group": "F-43m", "property": "relaxed structure and formation energy", "method": {"name": "r²SCAN", "program": "dft", "known_error": "On magnetic metals in our tests, it missed measured formation enthalpies by 0.08 eV per atom and volumes by 2% on average. Its competing phases and elements may have used any of our builds. Put on one zero, their energies agreed within 0.13 meV per atom in nine of ten, but about one magnetic run in fifty ended in another state."}, "notes": ["A learned potential took the relaxation's first steps, and DFT finished it. No distortion of lower symmetry was looked for, except any that an order of spins or orbitals brings, so the crystal may be unstable against one.", "The hull is built from a list of measured and predicted phases of these elements, in the same method. Most of those were relaxed by a learned potential and then loosely by DFT, which in a few left the potential's cell as it was.", "In our tests the cohesive energies of 22 transition metals missed by 0.4 eV per atom on average, and a compound carries its elements' errors in proportion.", "The states at the Fermi level are averaged over about 0.1 eV.", "Our list of phases has no other structure of this formula, so none was compared.", "r²SCAN can give a metal moments that are too large, or that the real one lacks, and can choose the wrong order."], "caution": "Some of these results are doubtful; see the notes after them.", "structure": {"cell": {"a": 6.099}, "sites": [["Ti", "4a", 0, 0, 0], ["Mn", "4b", 0.5, 0.5, 0.5], ["Ru", "4c", 0.25, 0.25, 0.25], ["Rh", "4d", 0.75, 0.75, 0.75]], "relaxed_in": "r²SCAN", "before_relaxation": {"source": "a calculated one from the Alexandria database", "space_group": "F-43m", "cell": {"a": 6.121}, "sites": [["Ti", "4a", 0, 0, 0], ["Mn", "4b", 0.5, 0.5, 0.5], ["Ru", "4c", 0.25, 0.25, 0.25], ["Rh", "4d", 0.75, 0.75, 0.75]]}}, "values": {"formation_energy_eV_per_atom": -0.587, "energy_above_hull_meV_per_atom": 56, "cohesive_energy_eV_per_atom": 5.5, "band_gap_eV": 0.0, "states_at_fermi_level_per_eV_per_atom": 0.86, "unenhanced_sommerfeld_coefficient_mJ_per_K2_per_mol_of_atoms": 2.03, "density_g_per_cm3": 8.98, "volume_Å3_per_atom": 14.18, "magnetic_order": "antiferromagnetic", "kind_of_order_is_decided_in_this_method": true, "net_moment_μB_per_formula_unit": 0.0, "dimensions_of_bonding": 3, "is_polar": false, "nearest_neighbours_Å": {"Mn–Ru": 2.64, "Ti–Rh": 2.64}, "neighbours": {"Ti": "4 Rh at 2.64 Å, 4 Ru at 2.64 Å and 6 Mn at 3.05 Å", "Mn": "4 Ru at 2.64 Å, 4 Rh at 2.64 Å and 6 Ti at 3.05 Å", "Ru": "4 Mn at 2.64 Å, 4 Ti at 2.64 Å and 6 Rh at 3.05 Å", "Rh": "4 Ti at 2.64 Å, 4 Mn at 2.64 Å and 6 Ru at 3.05 Å"}, "lowest_mixture_of_other_formulas": [{"formula": "TiRu", "space_group": "Pm-3m", "share_of_atoms": 0.375, "formation_energy_eV_per_atom": -0.839, "structure_is_from": "the Materials Project"}, {"formula": "TiMn2Rh3", "space_group": "Cmmm", "share_of_atoms": 0.375, "formation_energy_eV_per_atom": -0.679, "structure_is_by_analogy": true}, {"formula": "Mn2Rh", "space_group": "Cmcm", "share_of_atoms": 0.188, "formation_energy_eV_per_atom": -0.39, "structure_is_from": "Alexandria"}, {"formula": "Ru", "share_of_atoms": 0.062}], "energy_above_that_mixture_meV_per_atom": 56}, "notes_on_the_results": {"notes": ["The formation energy is relative to ω-Ti (lower in r²SCAN than its usual form), antiferromagnetic δ-Mn (lower in r²SCAN than its usual form), hcp Ru and fcc Rh.", "In its magnetic order, a distortion strains the crystal by up to 0.3% and shifts atoms by up to 0.02 Å, which is averaged out in the structure that is given."]}, "run_times": {"relaxation_and_ground_state": ["The learned potential PET-OMat, first guess at the structure, which DFT may not use (4 atoms): 9 s on 4 vCPUs (AMD EPYC).", "r²SCAN single point, 7 runs (spin-polarised): from 4 s (4 atoms, 6×6×6 k-mesh) to 13 s (8 atoms, 512 k-points, light settings) on 4 vCPUs, summing to 58 s.", "r²SCAN single point, 2 runs (spin-polarised): 18 s (8 atoms, 2,048 k-points) and 19 s (16 atoms, 256 k-points, light settings) on 16 vCPUs.", "r²SCAN relaxation (4 atoms, 9×9×9 k-mesh, spin-polarised, 4 steps): 7 s on 4 vCPUs (AMD EPYC).", "r²SCAN relaxation, 2 runs (spin-polarised, 4 steps): 12 s (8 atoms, 392 k-points) and 20 s (4 atoms, 16×16×16 k-mesh) on 16 vCPUs (Intel Xeon).", "r²SCAN single point with band energies (8 atoms, 2,048 k-points, bands at 213 k-points, spin-polarised): 61 s on 16 vCPUs (AMD EPYC).", "Together these used 40 vCPU-minutes."]}}